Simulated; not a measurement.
{"formula": "Sr2CoHfO6", "space_group": "P4/mmm", "property": "magnetocrystalline anisotropy and orbital moments", "method": {"name": "r²SCAN with spin–orbit coupling, by second variation with a local stand-in for r²SCAN's exchange–correlation kernel in the spins' response", "program": "dft", "known_error": "On 20 ferromagnetic metals in our tests, given their measured structures and orders, it had the measured easy direction for 15 and the anisotropy constant within a factor of two for 10, but another order can reverse its sign."}, "notes": ["The finest k-mesh has 3,240 points, with 80 empty bands and a smearing of 0.1 eV.", "An element's sites are numbered as they come in the structure.", "The remaining notes are on the crystal's structure and ground state.", "r²SCAN+U can choose the wrong magnetic order, or give one to a crystal that really has none."], "caution": "The crystal's structure or ground state is in some doubt; see the notes after the results.", "values": {"anisotropy_constant_MJ_per_m3": null}, "structure": {"cell": {"a": 4.053, "c": 7.739}, "sites": [["Sr", "2g", 0, 0, 0.2263], ["Co", "1c", 0.5, 0.5, 0], ["Hf", "1d", 0.5, 0.5, 0.5], ["O", "2e", 0, 0.5, 0.5], ["O", "2f", 0, 0.5, 0], ["O", "2h", 0.5, 0.5, 0.2326]], "relaxed_in": "r²SCAN+U (U = 2.3 eV on Co)", "starting_structure": "a calculated one from the Alexandria database"}, "ground_state": {"method": "r²SCAN+U", "program": "dft", "energy_above_hull_meV_per_atom": 73, "magnetic_order": "ferromagnetic"}, "notes_on_the_results": {"notes": ["None of the figures below is given as a value, since it is an oxide or a halide that comes out as a metal, which is often false and then spoils the anisotropy.", "Spin–orbit coupling is added to the collinear state by second variation. In r²SCAN the spin moments within atomic spheres are Co 2.17, O3 0.14 μB. This calculation leaves out the U, so its moments and gap differ from the ground state's. The net spin moment gives μ₀M = 0.25 T.", "The easy axis comes out as c. Spins at right angles to it, along a, cost 1.42 meV per magnetic atom more, so K = 1.80 MJ/m³, to within about 0.05 from the k-points and their smearing.", "Orbital moments within atomic spheres, in second variation, with the spins along c and then along a, and positive where parallel to the atom's spin: Co 0.091 and 0.062; O3 0.003 and 0.003 μB.", "The remaining notes are on the crystal's structure and ground state.", "Another structure of this formula, one from the Materials Project in space group Fm-3m, lies 32 meV per atom below the crystal.", "The Co ions lie on a symmetry axis and, by a rough count from the net moment, may have their d level partly filled, and no run started from a Jahn–Teller distortion that alternates from ion to ion. So r²SCAN+U could have missed a gap that needs such a distortion, or an order of the orbitals or charges.", "The crystal comes out as a metal with its U, which suits insulators: a U favours moments, and an order of charges or orbitals that would open a gap can be missed."]}, "run_times": {"this_property": ["r²SCAN single point with force-theorem magnetic anisotropy, 2 runs (10 atoms, 405 k-points, spin-polarised): 30 s and 68 s (3,240-point k-mesh for the non-self-consistent bands) on 16 vCPUs (AMD EPYC).", "pymatgen, Ewald sums of magnetic dipoles: 1 s on 4 vCPUs (AMD EPYC).", "Together these used 26 vCPU-minutes."]}}